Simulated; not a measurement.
{"formula": "SrFeO3", "space_group": "Pm-3m", "property": "magnetic ordering temperature, exchange couplings and magnons", "method": {"name": "r²SCAN linear response, with a classical Monte Carlo", "program": "The DFT code and UppASD 6.0.2"}, "notes": ["The spins are turned slightly, with all the electrons free to relax, and the energy is mapped on E = −Σ J e·e over pairs of unit vectors, so a positive J favours parallel spins.", "The response leaves out the U with which the crystal was relaxed.", "The Curie–Weiss temperature is much rougher than an ordering temperature, and can have the wrong sign where couplings compete.", "A coupling's neighbours are the number of such pairs that an atom of its first site has, on average.", "The remaining notes are on the crystal's structure and ground state.", "r²SCAN+U can choose the wrong magnetic order, or give one to a crystal that really has none."], "caution": "Some of these results are doubtful; see the notes after them.", "structure": {"cell": {"a": 3.85}, "sites": [["Sr", "1a", 0, 0, 0], ["Fe", "1b", 0.5, 0.5, 0.5], ["O", "3c", 0, 0.5, 0.5]], "relaxed_in": "r²SCAN+U (U = 2.5 eV on Fe)", "starting_structure": "a calculated one from the Materials Project"}, "values": {"curie_temperature_K": 429, "mean_field_temperature_K": 816, "curie_weiss_temperature_K": 816, "model_keeps_the_order": true, "magnon_bandwidth_meV": 255, "mean_spins_with_what_they_induce_μB": {"Fe": 3.95}, "chief_couplings": [{"pair": "Fe–Fe", "distance_Å": 3.85, "neighbours": 6, "J_meV": 45.7}, {"pair": "Fe–Fe", "distance_Å": 5.44, "neighbours": 12, "J_meV": -3.5}, {"pair": "Fe–Fe", "distance_Å": 8.61, "neighbours": 24, "J_meV": -0.5}, {"pair": "Fe–Fe", "distance_Å": 11.55, "neighbours": 6, "J_meV": -2.3}, {"pair": "Fe–Fe", "distance_Å": 11.55, "neighbours": 24, "J_meV": 0.0}]}, "measured": ["The measured magnetic order is antiferromagnetic, helical, k = (0.129, 0.129, 0.129), at 2 K, by neutron diffraction, on a single crystal (Reehuis et al., arXiv:1207.0921, 2012).", "The measured Néel temperature is 133 K, by neutron diffraction, on a single crystal (Reehuis et al., arXiv:1207.0921, 2012).", "A real order can be non-collinear, or repeat over a longer distance than any of the few arrangements that are calculated."], "ground_state": {"method": "r²SCAN+U", "program": "dft", "energy_above_hull_meV_per_atom": 0, "magnetic_order": "ferromagnetic"}, "notes_on_the_results": {"notes": ["An oxide or a halide without a gap is often a false metal, whose couplings can be far from the real crystal's.", "In this calculation it is a metal. The moment on O (0.17 μB) counts as induced, and not as a spin. Induced moments are by Hirshfeld's partitioning.", "All of one atom's couplings add up to: Fe +211 meV. The model fades them out between 12 and 24 Å, and each sum is of the faded ones, though the chief couplings are given whole.", "In the model this order is stable against every small turn, so no spiral, canting or other order lies lower.", "The magnons are from linear spin-wave theory without anisotropy, and the stiffness D of ħω = Dq² is 33 meV Å². That is an exchange stiffness A of 0.93 pJ/m. But the long waves depend too much on distant couplings for that to be given as a value. The higher magnons would be broadened by the electrons' spin flips.", "The response is on a k-mesh of 1,458 points, with a smearing of 0.1 eV.", "A metal's distant couplings converge slowly. In our test on 142 metals of up to 16 atoms, by the force theorem, a k-mesh 1.5 times as fine, with the couplings faded out by 36 Å, changed the mean-field temperature by a median 1%. It changed those stiffnesses and magnon speeds that we would give as values by a median 3%, and one in ten by over 14%, and it reversed the order's stability against small turns in 9 of the metals.", "The remaining notes are on the crystal's structure and ground state.", "The Fe ions lie on a symmetry axis and, by a rough count from the net moment, may have their d level partly filled, and no run started from a Jahn–Teller distortion that alternates from ion to ion. So r²SCAN+U could have missed a gap that needs such a distortion, or an order of the orbitals or charges.", "The crystal comes out as a metal with its U, which suits insulators: a U favours moments, and an order of charges or orbitals that would open a gap can be missed."]}, "run_times": {"this_property": ["r²SCAN single point (5 atoms, 256 k-points, spin-polarised, light settings): 2 s on 4 vCPUs (AMD EPYC).", "r²SCAN single point with exchange couplings (5 atoms, 1,458 k-points, spin-polarised): 2.8 min on 4 vCPUs (Intel Xeon).", "UppASD, classical Heisenberg Monte Carlo temperature scan with the model's ground state and spin waves (1 spin and 510 couplings per cell, supercells of some thousands of spins): 6.8 min on 2 vCPUs (AMD EPYC).", "Together these used 25 vCPU-minutes."]}}